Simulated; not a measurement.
{"formula": "Sr6Cr9O2S22", "space_group": "R-3", "property": "magnetic moments under pressure", "method": {"name": "r²SCAN, from cells of slightly less and more volume with the shape and atoms relaxed, at 0 K", "program": "dft", "known_error": "In our tests of r²SCAN on three strongly magnetic metals, the net moment's fall with pressure was within 12% of the measured one in two of them, but three times too small in YFe₂, and in 29 crystals whose d ln m/d ln V was 1 or more, another meta-GGA found no magnetic order in half, and typically differed by a factor of two in the rest."}, "notes": ["The remaining notes are on the crystal's structure and ground state.", "Without a U, r²SCAN can turn an insulating sulfide or selenide with moments into a metal, as r²SCAN did GaV₄S₈ in our tests, though most such metals had no gap in HSE06 either.", "r²SCAN can give a metal moments that are too large, or that the real one lacks, and can choose the wrong order."], "caution": "Some of these results are doubtful; see the notes after them.", "structure": {"cell": {"a": 8.997, "c": 34.511}, "sites": [["Sr", "18f", 0.0285, 0.4011, 0.8887], ["Cr", "3a", 0, 0, 0], ["Cr", "6c", 0, 0, 0.1542], ["Cr", "18f", 0.0473, 0.8165, 0.6656], ["O", "6c", 0, 0, 0.2034], ["S", "6c", 0, 0, 0.3754], ["S", "6c", 0, 0, 0.4698], ["S", "18f", 0.0176, 0.2317, 0.1339], ["S", "18f", 0.0469, 0.8081, 0.2941], ["S", "18f", 0.0446, 0.8057, 0.0377]], "relaxed_in": "r²SCAN", "starting_structure": "a guess, made by putting other elements into another crystal's structure, and relaxing or resizing it with learned potentials"}, "values": {"log_moment_slope_with_log_volume": 0.29, "hydrostatic_bulk_modulus_GPa": 48.0}, "ground_state": {"method": "r²SCAN", "program": "dft", "energy_above_hull_meV_per_atom": 53, "magnetic_order": "ferromagnetic", "kind_of_order_is_decided_in_this_method": false}, "notes_on_the_results": {"notes": ["With 2% less and more volume (steps of 0.02 in ln V), and the shape and atoms relaxed, in the same magnetic order, the pressure changes by +1.01 and −0.91 GPa, which is a bulk modulus of 48.0 GPa. Each 1% of volume changes a by 0.28% and c by 0.44%.", "The integral of the spin density's size, which is 0.69 μB per atom, changes by −0.58% when squeezed and by +0.59% when stretched, so d ln m/d ln V is 0.29. The net moment changes by +0.001 and −0.001 μB per formula unit.", "Its elastic constants didn't settle whether the structure is mechanically stable, and these results are for it with its symmetry kept.", "The remaining notes are on the crystal's structure and ground state.", "The magnetic order is undecided, since the lowest states are too close to rank with confidence.", "The Cr ions lie on a symmetry axis and, by a rough count from the net moment, may have their d level partly filled. Uniform strains that split it led to no clearly lower state, but no run started from a Jahn–Teller distortion that alternates from ion to ion. So r²SCAN could have missed a gap that needs such a distortion, or an order of the orbitals or charges.", "The ground state's Fermi level lies about 0.3 eV below a gap of about 1.0 eV, with 5 holes between them for every 39 atoms."]}, "run_times": {"this_property": ["r²SCAN relaxation in a fixed cell, 5 runs (39 atoms, 196 k-points, spin-polarised): from 98 s (1 step) to 4.7 min (4 steps) on 16 vCPUs, summing to 15 min."]}}